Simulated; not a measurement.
{"formula": "C8H7N3O3", "space_group": "Cc", "property": "Bader charges", "method": {"name": "r²SCAN+rVV10, with Bader's analysis of the density", "program": "our DFT code", "known_error": "In our tests on over 100 crystals, our DFT code's and VASP's mean charges of an element differed by 0.01 e in the median, and by about 0.3 e at most, in perchlorates, where our DFT code's match a calculation with all the electrons."}, "notes": ["Sites are numbered by element in the order of the structure's list, and are given only where an element's atoms differ by 0.05 e or more.", "A Bader charge is not an oxidation state: in a salt it's usually smaller, and in an alloy it also counts how the atoms share the space.", "Our own script averages the atoms' charges, and gives any maximum of the density on a bond between two like atoms of a non-metal or metalloid to those atoms."], "caution": "The crystal's structure or ground state is in some doubt; see the notes after the results.", "structure": {"cell": {"a": 7.368, "b": 19.286, "c": 5.991, "beta": 107.35}, "sites": [["C", "4a", 0, 0.056, 0], ["C", "4a", 0.0535, 0.1218, 0.6772], ["C", "4a", 0.1192, 0.0879, 0.8899], ["C", "4a", 0.2338, 0.4082, 0.1762], ["C", "4a", 0.3057, 0.4418, 0.3888], ["C", "4a", 0.3123, 0.274, 0.5698], ["C", "4a", 0.3574, 0.376, 0.0708], ["C", "4a", 0.4446, 0.2399, 0.4738], ["H", "4a", 0.0585, 0.0314, 0.168], ["H", "4a", 0.0956, 0.2497, 0.069], ["H", "4a", 0.0819, 0.4069, 0.0904], ["H", "4a", 0.151, 0.1453, 0.5961], ["H", "4a", 0.1331, 0.3366, 0.797], ["H", "4a", 0.1592, 0.2695, 0.4899], ["H", "4a", 0.2082, 0.4655, 0.47], ["O", "4a", 0.3856, 0.0481, 0.1745], ["O", "4a", 0.4001, 0.2016, 0.3006], ["O", "4a", 0.4265, 0.1188, 0.9134], ["N", "4a", 0.2794, 0.3416, 0.8602], ["N", "4a", 0.3246, 0.0847, 0.0004], ["N", "4a", 0.39, 0.3093, 0.76]], "relaxed_in": "r²SCAN+rVV10", "starting_structure": "a measured one from the Crystallography Open Database"}, "values": {"mean_charges_e": {"C": 0.27, "H": 0.16, "O": -0.73, "N": -0.36}, "charges_of_unlike_sites_e": {"C1": 0.01, "C2": 0.03, "C3": 0.22, "C4": -0.01, "C5": 0.01, "C6": 0.55, "C7": 0.41, "C8": 0.94, "H1": 0.1, "H2": 0.08, "H3": 0.11, "H4": 0.14, "H5": 0.51, "H6": 0.1, "H7": 0.1, "O1": -0.49, "O2": -1.2, "O3": -0.49, "N1": -0.79, "N2": 0.38, "N3": -0.68}, "mean_basin_volumes_Å3": {"C": 9.9, "H": 5.3, "O": 17.1, "N": 10.9}}, "ground_state": {"method": "r²SCAN+rVV10", "program": "our DFT code", "energy_above_hull_meV_per_atom": 434, "magnetic_order": "none"}, "notes_on_the_results": {"notes": ["The remaining notes are on the crystal's structure and ground state.", "In our tests on crystals of molecules, so narrow a gap in r²SCAN+rVV10 was typically 25 to 40% narrower than HSE06's, which may itself be too narrow."]}, "run_times": {"this_property": ["Our DFT code, r²SCAN+rVV10 single point with Bader charges (42 atoms, 108 k-points): 36 s on 16 vCPUs (AMD EPYC)."]}}